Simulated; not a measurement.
{"formula": "Ti6WZn5", "space_group": "Cmmm", "property": "relaxed structure and formation energy", "method": {"name": "r²SCAN", "program": "dft", "known_error": "On alloys and other crystals with few anions or none in our tests, it missed measured formation enthalpies by 0.05 eV per atom and volumes by 1.5% on average. Its competing phases and elements may have used any of our builds. Put on one zero, their energies agreed within 0.13 meV per atom in nine of ten, but about one magnetic run in fifty ended in another state."}, "notes": ["A learned potential took the relaxation's first steps, and DFT finished it. No distortion of lower symmetry was looked for, except any that an order of spins or orbitals brings, so the crystal may be unstable against one.", "The values with spin–orbit coupling rest on a further run, with no atom moved and the spins started along c. All the others leave it out.", "The hull is built from a list of measured and predicted phases of these elements, in the same method. Most of those were relaxed by a learned potential and then loosely by DFT, which in a few left the potential's cell as it was.", "In our tests the cohesive energies of 22 transition metals missed by 0.4 eV per atom on average, and a compound carries its elements' errors in proportion.", "The states at the Fermi level are averaged over about 0.1 eV.", "A label such as Ti1 counts that element's sites, in the structure's order.", "The formation energy is relative to ω-Ti (lower in r²SCAN than its usual form), bcc W and hcp Zn.", "Our list of phases has no other structure of this formula, so none was compared."], "caution": "Some of these results are doubtful; see the notes after them.", "structure": {"cell": {"a": 4.454, "b": 13.332, "c": 6.23}, "sites": [["Ti", "4k", 0, 0, 0.2496], ["Ti", "8n", 0, 0.3346, 0.2465], ["W", "2b", 0.5, 0, 0], ["Zn", "2c", 0.5, 0, 0.5], ["Zn", "4i", 0, 0.1624, 0], ["Zn", "4j", 0, 0.1684, 0.5]], "relaxed_in": "r²SCAN", "before_relaxation": {"source": "a calculated one from the Alexandria database", "space_group": "Cmmm", "cell": {"a": 4.476, "b": 13.383, "c": 6.285}, "sites": [["Ti", "4k", 0, 0, 0.2485], ["Ti", "8n", 0, 0.3351, 0.2466], ["W", "2b", 0.5, 0, 0], ["Zn", "2c", 0.5, 0, 0.5], ["Zn", "4i", 0, 0.164, 0], ["Zn", "4j", 0, 0.1684, 0.5]]}}, "values": {"formation_energy_eV_per_atom": -0.209, "energy_above_hull_meV_per_atom": 20, "cohesive_energy_eV_per_atom": 3.83, "band_gap_eV": 0.0, "states_at_fermi_level_per_eV_per_atom": 0.72, "unenhanced_sommerfeld_coefficient_mJ_per_K2_per_mol_of_atoms": 1.7, "density_g_per_cm3": 7.16, "volume_Å3_per_atom": 15.41, "magnetic_order": "antiferromagnetic", "kind_of_order_is_decided_in_this_method": false, "net_moment_μB_per_formula_unit": 0.0, "formation_energy_with_spin_orbit_eV_per_atom": -0.205, "band_gap_with_spin_orbit_eV": 0.0, "states_at_fermi_level_with_spin_orbit_per_eV_per_atom": 0.73, "dimensions_of_bonding": 3, "is_polar": false, "nearest_neighbours_Å": {"Ti–Zn": 2.67, "Ti–W": 2.69}, "neighbours": {"Ti1": "6 Zn (2 at 2.67, 2 at 2.72 and 2 at 2.73 Å), 2 W at 2.72 Å and 6 Ti (1 at 3.11, 1 at 3.12 and 4 at 3.13 Å)", "Ti2": "1 W at 2.69 Å, 7 Zn at 2.71 to 2.76 Å and 6 Ti at 3.07 to 3.17 Å", "W": "8 Ti (4 at 2.69 and 4 at 2.72 Å) and 6 Zn at 3.11 Å", "Zn1": "8 Ti (4 at 2.71 and 4 at 2.72 Å), 2 W at 3.11 Å and 4 Zn at 3.16 Å", "Zn2": "8 Ti (2 at 2.67, 4 at 2.71 and 2 at 2.76 Å), 2 W at 3.11 Å and 2 Zn at 3.12 Å", "Zn3": "8 Ti (2 at 2.72 and 6 at 2.73 Å) and 6 Zn (2 at 3.11, 2 at 3.12 and 2 at 3.16 Å)"}, "lowest_mixture_of_other_formulas": [{"formula": "TiZn", "space_group": "P4/mmm", "share_of_atoms": 0.708, "formation_energy_eV_per_atom": -0.263, "structure_is_by_analogy": true}, {"formula": "Ti2Zn", "space_group": "I4/mmm", "share_of_atoms": 0.188, "formation_energy_eV_per_atom": -0.18, "structure_is_from": "the Materials Project"}, {"formula": "TiW4", "space_group": "R-3m", "share_of_atoms": 0.104, "formation_energy_eV_per_atom": -0.085, "structure_is_from": "our own calculations"}], "energy_above_that_mixture_meV_per_atom": 20}, "notes_on_the_results": {"notes": ["The relaxed crystal is itself among the listed phases, one from Alexandria.", "The magnetic order is undecided, since the lowest states are too close to rank with confidence. DFT often gives a metal weak moments that the real one lacks, so this one's may not be real."]}, "run_times": {"relaxation_and_ground_state": ["The learned potential PET-MAD, first guess at the structure, which DFT may not use (12 atoms): 17 s on 4 vCPUs (Intel Xeon).", "r²SCAN single point, 10 runs (12 atoms): from 12 s (200 k-points, light settings) to 48 s (200 k-points, spin-polarised, light settings) on 4 vCPUs (AMD EPYC), summing to 4.8 min.", "r²SCAN single point, 7 runs (spin-polarised): from 10 s (24 atoms, 96 k-points, light settings) to 36 s (12 atoms, 480 k-points) on 16 vCPUs (AMD EPYC), summing to 2.6 min.", "r²SCAN relaxation, 3 runs (spin-polarised): from 24 s (12 atoms, 192 k-points, 5 steps) to 50 s (24 atoms, 240 k-points, 4 steps) on 16 vCPUs (AMD EPYC), summing to 1.8 min.", "r²SCAN single point with band energies (24 atoms, 240 k-points, bands at 131 k-points, spin-polarised): 75 s on 16 vCPUs (AMD EPYC).", "r²SCAN single point with density of states (24 atoms, 64 k-points, 512-point k-mesh for the density of states, spin-polarised): 38 s on 16 vCPUs (AMD EPYC).", "r²SCAN+SOC single point with density of states (24 atoms, 64 k-points, 512-point k-mesh for the density of states): 2.7 min on 16 vCPUs (AMD EPYC).", "Together these used 2.7 vCPU-hours."]}}